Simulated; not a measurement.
{"formula": "Ba3Ca7", "space_group": "C2/m", "property": "Bader charges", "method": {"name": "r²SCAN, with Bader's analysis of the density", "program": "our DFT code", "known_error": "In our tests on over 100 crystals, our DFT code's and VASP's mean charges of an element differed by 0.01 e in the median, and by about 0.3 e at most, in perchlorates, where our DFT code's match a calculation with all the electrons."}, "notes": ["Sites are numbered by element in the order of the structure's list, and are given only where an element's atoms differ by 0.05 e or more.", "A Bader charge is not an oxidation state: in a salt it's usually smaller, and in an alloy it also counts how the atoms share the space.", "Our own script averages the atoms' charges, and gives any maximum of the density on a bond between two like atoms of a non-metal or metalloid to those atoms.", "Electrons between the atoms, as in an electride, count as an atom's unless the density has a maximum there."], "caution": "The crystal's structure or ground state is in some doubt; see the notes after the results.", "values": {"mean_charges_e": {"Ba": 0.45, "Ca": -0.19}, "charges_of_unlike_sites_e": {"Ca1": 0.36, "Ca2": -0.11, "Ca3": -0.42, "Ca4": -0.32}, "mean_basin_volumes_Å3": {"Ba": 46.6, "Ca": 50.3}}, "structure": {"cell": {"a": 23.663, "b": 4.666, "c": 9.089, "beta": 101.65}, "sites": [["Ba", "2a", 0, 0, 0], ["Ba", "4i", 0.199, 0, 0.6131], ["Ca", "2c", 0, 0, 0.5], ["Ca", "4i", 0.1926, 0, 0.0834], ["Ca", "4i", 0.4052, 0, 0.2068], ["Ca", "4i", 0.4006, 0, 0.6961]], "relaxed_in": "r²SCAN", "starting_structure": "a calculated one from the Alexandria database"}, "ground_state": {"method": "r²SCAN", "program": "our DFT code", "energy_above_hull_meV_per_atom": 31, "magnetic_order": "antiferromagnetic"}, "notes_on_the_results": {"notes": ["The remaining notes are on the crystal's structure and ground state.", "The crystal's relaxation moved far from the starting structure.", "Only some starts reach its moments, and DFT often gives such a metal moments that the real one lacks, so this one's may not be real."]}, "run_times": {"this_property": ["Our DFT code, r²SCAN single point with Bader charges (20 atoms, 108 k-points, spin-polarised): 21 min on 16 vCPUs (AMD EPYC)."]}}